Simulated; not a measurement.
{"formula": "NaLiWCl6", "space_group": "P-31c", "property": "altermagnetism and spin splitting", "method": {"name": "r²SCAN+U (U = 3 eV on W)", "program": "dft", "known_error": "Its classing of a given order agreed with a second analysis for all 137 antiferromagnets in our tests, so it is as sure as the calculated order and structure."}, "notes": ["These values belong to the calculated collinear order, which may well not be the real one, and another order would have others.", "The values leave out spin–orbit coupling.", "The remaining notes are on the crystal's structure and ground state.", "The gap in r²SCAN+U may be too narrow, but a U on Mo or W can also open a gap in a crystal that is really a metal.", "The magnetic orders were compared without spin–orbit coupling, which is strong on W, and can change which is lowest.", "r²SCAN+U can choose the wrong magnetic order, or give one to a crystal that really has none."], "caution": "The crystal's structure or ground state is in some doubt; see the notes after the results.", "structure": {"cell": {"a": 6.391, "c": 12.087}, "sites": [["Na", "2b", 0, 0, 0], ["Li", "2c", "1/3", "2/3", 0.25], ["W", "2d", "2/3", "1/3", 0.25], ["Cl", "12i", 0.0186, 0.3661, 0.6358]], "relaxed_in": "r²SCAN+U (U = 3 eV on W)", "starting_structure": "a calculated one from the Alexandria database"}, "values": {"is_altermagnet": false, "largest_spin_moment_within_a_sphere_μB": 1.28}, "ground_state": {"method": "r²SCAN+U", "program": "dft", "energy_above_hull_meV_per_atom": 0, "magnetic_order": "antiferromagnetic", "kind_of_order_is_decided_in_this_method": false}, "notes_on_the_results": {"notes": ["In the calculated order, spins are opposed in 2/3 of the W–W pairs at 6.39 Å and in 1/3 at 7.08 Å. The real crystal's pattern can be another.", "It isn't an altermagnet, since a translation takes one spin's atoms to the other's, which makes the two spins' bands the same at every k-point. None of the orders that were searched is one.", "The remaining notes are on the crystal's structure and ground state.", "The magnetic order is undecided, since the lowest states are too close to rank with confidence.", "The gap depends on the order: in r²SCAN+U and on the same k-points, another state, with a net moment of 2.0 μB per formula unit, has a gap that is 0.25 eV narrower."]}}